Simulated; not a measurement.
{"formula": "Cu2UO2(PO4)2", "space_group": "C2/m", "property": "electronic permittivity and Born charges", "method": {"name": "HSE06 perturbation theory, with the ions held, on the structure from r²SCAN, in its magnetic order", "program": "dft", "known_error": "In our tests of HSE06 on 15 magnetic insulators, beside four in which it gave no value or didn't finish, the electronic permittivity was typically 6% from the measured one, and no crystal's mean error was much over 10%, except in two compounds of Eu, whose values were 20 and 51% too high."}, "notes": ["The indices and the reflectance, at normal incidence, hold well below the gap and above the vibrations, and the polarisability is by Clausius and Mossotti's relation. A single permittivity is a mean over directions, and the single index and the reflectance follow from the mean electronic permittivity. The principal indices are listed lowest first, and the birefringence is their spread.", "Tensors have x along a and y in the plane of a and b, and a Born tensor is that of the atom at its site's listed position, with a row for each direction of the field. An element's sites are numbered in the structure's order.", "The structure's stability wasn't tested in HSE06.", "The values leave out spin–orbit coupling.", "The remaining notes are on the crystal's structure and ground state.", "r²SCAN can choose the wrong magnetic order, or give one to a crystal that really has none."], "caution": "The crystal's structure or ground state is in some doubt; see the notes after the results.", "structure": {"cell": {"a": 14.124, "b": 5.775, "c": 5.036, "beta": 107.42}, "sites": [["Cu", "4e", 0.25, 0.25, 0], ["U", "2c", 0, 0, 0.5], ["P", "4i", 0.3502, 0, 0.5822], ["O", "4i", 0.0928, 0, 0.8365], ["O", "4i", 0.2796, 0, 0.276], ["O", "4i", 0.284, 0, 0.7806], ["O", "8j", 0.0878, 0.2815, 0.3671]], "relaxed_in": "r²SCAN", "starting_structure": "a calculated one from the Materials Project"}, "values": {"electronic_permittivity": 3.14, "refractive_index": 1.77, "principal_refractive_indices": [1.726, 1.765, 1.825], "birefringence": 0.099, "reflectance_below_the_gap": 0.078, "electronic_polarisability_Å3_per_formula_unit": 19.5, "electronic_permittivity_tensor": [[3.02, 0, 0.06], [0, 3.33, 0], [0.06, 0, 3.08]], "born_charges_e": [{"site": "Cu", "mean": 2.21, "tensor": [[1.82, -0.32, -0.1], [-0.24, 2.49, -0.07], [0.1, 0.2, 2.31]]}, {"site": "U", "mean": 5.63, "tensor": [[5.74, 0, 0.94], [0, 5.86, 0], [0.88, 0, 5.3]]}, {"site": "P", "mean": 4.24, "tensor": [[4.28, 0, -0.02], [0, 4.32, 0], [-0.42, 0, 4.11]]}, {"site": "O1", "mean": -1.53, "tensor": [[-1.51, 0, -1.2], [0, -0.76, 0], [-1.05, 0, -2.32]]}, {"site": "O2", "mean": -1.8, "tensor": [[-1.11, 0, -0.51], [0, -1.59, 0], [-0.43, 0, -2.72]]}, {"site": "O3", "mean": -1.9, "tensor": [[-2.17, 0, 1.04], [0, -1.59, 0], [1.04, 0, -1.93]]}, {"site": "O4", "mean": -2.02, "tensor": [[-2.09, -1.3, 0.16], [-1.43, -2.9, 0.13], [0.16, 0.03, -1.06]]}]}, "ground_state": {"method": "r²SCAN", "program": "dft", "energy_above_hull_meV_per_atom": 0, "magnetic_order": "antiferromagnetic"}, "notes_on_the_results": {"notes": ["The remaining notes are on the crystal's structure and ground state.", "Without a U, the gap in r²SCAN of a compound with moments on an open d shell can be several times too narrow."]}, "run_times": {"this_property": ["HSE06 single point (30 atoms, 15 k-points, spin-polarised): 6.3 min on 16 vCPUs (AMD EPYC).", "HSE06 DFPT permittivity and Born charges with their ground state (30 atoms, 15 k-points, spin-polarised): 27 min on 32 vCPUs (AMD EPYC).", "Together these used 16 vCPU-hours."]}}